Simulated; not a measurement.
{"formula": "TiVSnC", "space_group": "P-3m1", "property": "plasma frequency and Fermi velocity", "method": {"name": "r²SCAN", "program": "The DFT code and BoltzTraP2 26.3.1", "known_error": "In our tests on 28 metals, its plasma frequencies missed the measured ones by 13% in the median and were mostly too high, most of all in the magnets Fe and FeSn, at 1.7 and 2.6 times the measured."}, "notes": ["BoltzTraP2 interpolated the bands from 550 irreducible k-points. The sums over the Fermi surface are at 300 K, without spin–orbit coupling. The plasma frequency is Drude's, unscreened. All electrons are taken to have one mean free path λ, which isn't calculated. Correlations that make electrons heavier are left out.", "The remaining notes are on the crystal's structure and ground state.", "r²SCAN puts grey tin, the reference for Sn, about 0.1 eV per atom too far below white tin, the metal (against the real difference in Mehl et al., arXiv:2010.07168). So a metal's formation energy can be about 0.1 eV too high for each Sn atom, as our fit to measured intermetallics also finds, with a wide scatter. That changes its energy above the hull only where elemental Sn is a competing phase."], "structure": {"cell": {"a": 3.142, "c": 13.24}, "sites": [["Ti", "2d", "1/3", "2/3", 0.0846], ["V", "2d", "1/3", "2/3", 0.4274], ["Sn", "2d", "1/3", "2/3", 0.7403], ["C", "1a", 0, 0, 0], ["C", "1b", 0, 0, 0.5]], "relaxed_in": "r²SCAN", "starting_structure": "a calculated one, made by putting other elements into a structure from the Materials Project or the Crystallography Open Database and relaxing it with the learned potential PET-OMat"}, "values": {"plasma_frequency_eV": 3.99, "rms_fermi_velocity_1e5_m_per_s": 4.36, "resistivity_times_mean_free_path_1e-16_ohm_m2": 14.2, "lowest_plasma_frequency_eV": 1.92, "highest_plasma_frequency_eV": 4.69, "resistivity_times_mean_free_path_along_best_axis_1e-16_ohm_m2": 10.4, "resistivity_times_mean_free_path_along_worst_axis_1e-16_ohm_m2": 53.4}, "ground_state": {"method": "r²SCAN", "program": "dft", "energy_above_hull_meV_per_atom": 22, "magnetic_order": "none"}, "notes_on_the_results": {"notes": ["The plasma frequency is 4.69 eV in the ab plane and 1.92 along c, with a root mean square of 3.99. On their own k-mesh, these sums have 0.45 states per eV and atom at the Fermi level.", "The resistivity times λ is 10.4 × 10⁻¹⁶ Ω m² in the ab plane and 53.4 along c, with a harmonic mean of 14.2."]}, "run_times": {"this_property": ["r²SCAN single point with band energies, 2 runs (8 atoms, 441 k-points): 16 s (bands at 100 k-points) and 20 s (bands at 181 k-points) on 4 vCPUs (AMD EPYC).", "r²SCAN single point with band energies, 3 runs (8 atoms, 441 k-points): from 10 s to 12 s (both of those: bands at 320 k-points) on 16 vCPUs (AMD EPYC), summing to 33 s.", "BoltzTraP2, band interpolation and Boltzmann transport, 3 runs (8 atoms, 6 bands): from 4 s (100 irreducible k-points) to 7 s (550 irreducible k-points) on 4 vCPUs (AMD EPYC), summing to 16 s.", "Together these used 12 vCPU-minutes."]}}